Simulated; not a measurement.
{"step": "Hf(NH3)Br2* → HfBr2* + NH3*", "face": "HfN(100)", "about": "Part of a network of reactions for the thermal atomic layer deposition of HfN on itself. The slab was cut from the crystal at rev-vdW-DF2's lattice (a = 4.529 Å), and is 6.9 Å thick, with its lowest 50% of atoms held and Hf and N outermost. In rev-vdW-DF2 it had the lowest surface energy of 6 endings with the film's own formula, of 6 low-index faces that aren't polar, each in its smallest cell. In rev-vdW-DF2's tests of this slab with Cl, CO and an adatom, a finer k-mesh than the energies' moved an energy of adsorption by up to 0.02 eV (1.1%), a wider cell (where the site was the same) by 0.01 eV (0.6%), and more held layers by 0.07 eV (3.0%), where the percentages are of those energies' mean size. Its low work function can bring the program's warning of density in the vacuum, but 7.5 Å more vacuum moved the energies of NH₃, NH₂ and Br by at most 0.001 eV (0.1% of their binding). Vibrations are taken on a rigid slab, so by the reduced mass the stretch of a bond to one of its N, other than H's, can be a quarter or more too low.", "method": "Plane-wave PAW DFT in our DFT code. rev-vdW-DF2 made the structures and vibrations, from starts that learned potentials proposed, and r²SCAN+rVV10, optB88-vdW and RPBE are single points on those structures. optB88-vdW is close kin to rev-vdW-DF2, so their agreement shows little, and RPBE has no dispersion, so it binds large fragments too weakly. A star marks what is adsorbed. Each fragment is alone in its cell on a clean face, where a film that grows is crowded and rough. Energies are electronic, with no zero-point energy unless they say so. The slab is Hf40N40, with its lowest 40 atoms held, in a cell of 1.03 nm² by 25 Å, with a dipole correction. Its k-mesh is 2×2 shifted for structures and 3×3 for energies, which are extrapolated from a Gaussian smearing of 0.2 eV. Each energy had a search for lower electronic states. rev-vdW-DF2's also tested for a magnet, and the other methods have spin only where it found one. Wavenumbers are with the slab held still, so by the reduced mass the stretch of a bond to one of its atoms is too low, by up to about half where that atom is much the lighter. Reactants and products are each at their lowest found, and apart, from runs that aren't among those timed here. Atoms count as bonded within 1.22 times the sum of their covalent radii plus 0.1 Å, and hollows of different stacking aren't told apart.", "search": "The learned potential PET-MAD began 18 scans and 40 guesses with the bonds half made, and refined the lowest, which it also tried at 24 other places. Another learned potential climbed from 32 copies of the lowest tops. DFT tried 2 of the lowest paths, and a lower one may exist. Moves between sites and conformers are taken to be faster than the step. One calculator jumped between all these structures, which is the likely cause of any warning on its trajectory's energy.", "known_errors": ["Against 15 barriers of small molecules on Ru, Rh, Ir and NiAl, derived from measurements (three are those of functionals that match molecular beams, one of them RPBE), the mean absolute error was 0.41 eV (46% of the mean size) in rev-vdW-DF2, 0.50 (55%) in r²SCAN+rVV10, 0.35 (39%) in optB88-vdW and 0.16 (18%) in RPBE. On average rev-vdW-DF2 put the 7 from the gas 0.56 eV (77%) too low, the 5 splittings on the surface 0.29 eV (31%) too low and the 3 recombinations 0.28 eV (22%) too high. In rev-vdW-DF2, 29 differences between them of over 0.2 eV (0.87 on average) were 58% off, and 86% had the right sign. So rev-vdW-DF2 missed our pass mark (0.2 eV and 25%, with differences under 50% off and 85% right in sign). RPBE met it. Trends between faces are barely tested. No measured case had a halogen, a precursor or a large ligand, or was on Mo or a silicide.", "In all 26 whole reactions that were checked against tabulated enthalpies (of metal halides, carbonyls and RuO₄), all four methods put the way from the gaseous precursor to the film too far uphill, by a mean 1.6 to 1.9 eV a molecule (47% to 57% of the mean size). Their spread doesn't show this error, and how it's shared among the steps is unknown.", "A random 162 steps were searched again on PET-MAD alone, about three times as hard and from another seed. In rev-vdW-DF2 its top was over 0.1 eV lower (about 14% of a typical barrier) in 24, and that much higher in 11. Only 10 of the lower ones were converged saddles that lead to the products, and those were at most 0.5 eV lower.", "As a test of the program alone, VASP made r²SCAN+rVV10 single points on the same structures for 1099 steps of smaller fragments without spin. Its barriers differed from our DFT code's by a mean 0.004 eV (0.6% of their mean size), and by at most 0.03."], "outcome": "The top is a saddle that was converged on DFT's forces, with a negative curvature along its mode. DFT relaxations from its two sides gave the structures before and after it. Those could stop at 0.05 eV/Å, so either may be a shelf and no true minimum.", "top_above_the_reactants_eV": {"rev-vdW-DF2": 0.74, "r²SCAN+rVV10": 0.83, "optB88-vdW": 0.74, "RPBE": 0.8, "range": "0.09 eV, 12% of their mean size (0.09 eV without RPBE)"}, "reaction_energy_eV": {"rev-vdW-DF2": -0.08, "r²SCAN+rVV10": -0.06, "optB88-vdW": -0.09, "RPBE": 0.04, "range": "0.13 eV, of values near zero (0.03 eV without RPBE)", "signs": "differ, but only by RPBE's"}, "rates": {"about": "By transition-state theory, at kT/h over the highest in free energy of the top and the two sides, with no tunnelling, diffusion or count of equivalent paths. Where two fragments meet, a constant is per site, and is to be multiplied by both coverages. The adsorbate's atoms vibrate harmonically on a rigid slab, with imaginary modes and those under 50 cm⁻¹ raised to that, which understates the entropy of what is loosely bound.", "°C": [200, 300, 400], "forward": {"rev-vdW-DF2_zero_point_change_to_the_top_eV": -0.05, "rev-vdW-DF2_prefactor_over_the_top_at_300_°C_per_s": "5.0e+12", "log10_rate_constant_per_s": {"rev-vdW-DF2": [5.3, 6.6, 7.5], "r²SCAN+rVV10": [4.3, 5.8, 6.9], "optB88-vdW": [5.2, 6.6, 7.5], "RPBE": [4.6, 6.0, 7.1], "range": [1.0, 0.8, 0.6], "range_without_RPBE": [1.0, 0.8, 0.6]}}, "backward": {"rev-vdW-DF2_zero_point_change_to_the_top_eV": -0.04, "rev-vdW-DF2_prefactor_over_the_top_at_300_°C_per_s": "5.5e+12", "log10_rate_constant_per_s": {"rev-vdW-DF2": [4.3, 5.8, 6.9], "r²SCAN+rVV10": [3.7, 5.3, 6.4], "optB88-vdW": [4.2, 5.7, 6.8], "RPBE": [5.0, 6.4, 7.4], "range": [1.3, 1.1, 1.0], "range_without_RPBE": [0.6, 0.5, 0.5]}}}, "in_rev-vdW-DF2": {"apart": {"Hf(NH3)Br2*": "Hf to 4 Hf and 1 N; Br to 1 Hf (×2)", "HfBr2*": "Hf to 4 Hf and 1 N; Br to 1 Hf (×2)", "NH3*": "N to 1 Hf"}, "along_the_path": {"before": {"eV_against_the_top_on_the_structures_mesh": -0.72, "parting_Hf1–N4_Å": 2.4, "bonded": "Hf to 4 Hf and 1 N; Br to 1 Hf (×2)"}, "top": {"eV_against_the_top_on_the_structures_mesh": 0.0, "parting_Hf1–N4_Å": 2.83, "bonded": "Hf to 4 Hf and 1 N; Br to 1 Hf (×2)"}, "after": {"eV_against_the_top_on_the_structures_mesh": -0.46, "parting_Hf1–N4_Å": 3.32, "bonded": "Hf to 4 Hf and 1 N; Br to 1 Hf (×2); N to 1 Hf"}}, "at_the_top": {"bonds_to_the_slab_Å": {"Hf1–N(s)": [2.06], "Hf1–Hf(s)": [3.07, 3.1, 3.1, 3.11], "Br2–Hf(s)": [2.85], "Br3–Hf(s)": [2.85]}, "own_bonds_Å": {"Hf1–Br2": 2.62, "Hf1–Br3": 2.62, "N4–H5": 1.03, "N4–H6": 1.03, "N4–H7": 1.03}, "bader_charge_e": -0.23, "bader_charges_e": {"Hf1": 1.19, "Br2": -0.69, "Br3": -0.69, "N4": -1.1, "H5": 0.36, "H6": 0.35, "H7": 0.36}, "work_function_eV": {"clean": 2.87, "with_it": 3.04}, "d_band_centre_of_the_bonded_atoms_when_clean_eV": 1.44, "largest_move_of_a_slab_atom_Å": 0.15, "wavenumbers_cm-1": "162i 41 45 57 64 87 95 96 110 147 151 178 201 373 380 1113 1585 1587 3237 3355 3417", "structure_Å": "Hf1 0.00 0.00 2.01; Br2 -1.06 -2.27 2.78; Br3 1.19 2.21 2.78; N4 2.38 -1.21 2.94; H5 2.78 -0.48 3.55; H6 3.18 -1.60 2.42; H7 2.03 -1.97 3.53; Hf(s) -2.11 1.06 0.00; Hf(s) -1.07 -2.05 -0.06; Hf(s) 1.00 2.09 -0.05; Hf(s) 2.03 -1.01 -0.06; N(s) -0.05 0.02 -0.05"}}, "run_times": ["a search for a fragment's poses with the learned potential PET-MAD (87 atoms): 514 s on 16 vCPUs (Intel Xeon).", "a search for a step's saddles with the learned potential PET-MAD (87 atoms): 713 s on 16 vCPUs (AMD EPYC).", "rev-vdW-DF2 search for a saddle and its ends in our DFT code, with the learned potential PET-MAD choosing the steps (87 atoms): 2,139 s on 16 vCPUs (Intel Xeon).", "rev-vdW-DF2 relaxation of a slab in our DFT code (80 atoms): 41 s on 16 vCPUs (AMD EPYC).", "rev-vdW-DF2 single point on a slab in our DFT code, with a search for lower electronic states, 3 runs (80 to 87 atoms): 50 to 854 s each on 16 vCPUs (AMD EPYC, Intel Xeon).", "r²SCAN+rVV10 single point on a slab in our DFT code, with a search for lower electronic states, 2 runs (80 to 87 atoms): 185 to 277 s each on 16 vCPUs (AMD EPYC).", "optB88-vdW single point on a slab in our DFT code, with a search for lower electronic states, 2 runs (80 to 87 atoms): 68 to 89 s each on 16 vCPUs (AMD EPYC).", "RPBE single point on a slab in our DFT code, with a search for lower electronic states, 2 runs (80 to 87 atoms): 60 to 68 s each on 16 vCPUs (AMD EPYC).", "searches for saddles and their ends with a learned potential, and not DFT (87 atoms): 23 s on one shared H100.", "rev-vdW-DF2 force constants of an adsorbate by finite differences in our DFT code, 2 runs (87 atoms): 529 to 984 s each on 16 vCPUs (Intel Xeon)."]}